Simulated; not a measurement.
{"formula": "Sr2PtSbO6", "space_group": "C2/m", "property": "lattice thermal conductivity", "of": {"temperature_K": 600}, "method": {"name": "the phonons' Boltzmann equation with three-phonon, four-phonon and isotope scattering but none by spins, and wave-like tunnelling between branches, on forces from r²SCAN", "program": "The DFT code, phono3py 4.13 and FourPhonon 1.3, with our own scripts for the force constants", "known_error": "In our test of r²SCAN near 300 K on 7 crystals with such strongly damped phonons, it was typically a factor of 1.4 from the measured value, and mostly too low. None of those was a metal or a magnet, or held hydrogen."}, "notes": ["The crystal is taken as perfectly ordered, and any mixing of its elements on one kind of site, as in a solid solution, would usually lower the conductivity, and greatly if their masses differ widely.", "The conductivity is a mean over directions, for the perfect lattice as it is at 0 K, whether or not that survives to this temperature.", "The force constants were fitted to the forces in 70 randomly displaced supercells, with Born charges found by perturbation theory with PBEsol+U, on the crystal as relaxed in that, with a U of 2.5 eV on Pt.", "The strongest bonds set the cubic forces' share, which says little of a loosely held atom.", "The carriers' medians are weighted by the heat that each mode carries, and that of the free path needn't be the product of the other two. These medians follow whichever modes still carry the heat, so more scattering can raise them.", "Branches are counted from the lowest at each wavevector.", "The phonons' mesh has 990 wavevectors, and a listed mode's share of the heat is that of all its equivalent wavevectors together. The modes nearest Γ also stand for the longer waves that the mesh misses, so their shares, and those of the lowest frequencies, depend on the mesh. The four-phonon rates are sampled at random, so the lifetime and share of a mode that is scattered mostly that way can be far off.", "Tunnelling between branches is in the conductivity, and is left out of the shares of the heat and of the medians.", "An element's sites are numbered in the order in which the structure lists them.", "The heat capacity and the diffusivity too are the vibrations' alone.", "Wavevectors q are in the reciprocal axes of the conventional cell.", "The values leave out spin–orbit coupling.", "The remaining notes are on the crystal's structure and ground state.", "With spin–orbit coupling a gap in r²SCAN is usually too narrow, so it needn't be nearer the real one than the gap without.", "The magnetic orders were compared without spin–orbit coupling, which is strong on Pt, and can change which is lowest.", "r²SCAN can choose the wrong magnetic order, or give one to a crystal that really has none."], "caution": "Some of these results are doubtful; see the notes after them.", "values": {"conductivity_W_per_m_K": 2.8, "conductivity_by_axis_W_per_m_K": {"a": 2.1, "b": 2.8, "c": 3.2}, "principal_conductivities_W_per_m_K": [2.0, 2.8, 3.4], "isotopically_pure_conductivity_W_per_m_K": 2.8, "conductivity_in_100_nm_grains_W_per_m_K": 2.2, "conductivity_by_axis_within_one_100_nm_grain_W_per_m_K": {"a": 1.5, "b": 2.4, "c": 2.5}, "frequency_below_which_heat_is_carried_in_100_nm_grains_cm-1": {"50%": 69, "90%": 328}, "percent_of_heat_by_the_lowest_three_branches_in_100_nm_grains": 67, "lattice_thermal_diffusivity_mm2_per_s": 1.0, "isochoric_heat_capacity_MJ_per_m3_K": 2.75, "heat_carriers": {"median_free_path_nm": 13, "median_speed_km_per_s": 2.9, "median_lifetime_ps": 4.4, "percent_of_heat_capacity_that_carries_half_the_heat": 0.76}, "frequency_below_which_heat_is_carried_cm-1": {"50%": 57, "90%": 230}, "percent_of_heat_by_frequency_cm-1": {"0 to 50": 43, "50 to 100": 32, "100 to 150": 9, "150 to 200": 4, "200 to 250": 2, "250 to 300": 1, "300 to 350": 1, "350 to 400": 2, "400 to 450": 1, "over 450": 4}, "percent_of_heat_by_branch": {"1": 23, "2": 25, "3": 26, "4": 3, "5": 2, "6": 2, "7 to 30": 19}, "modes_that_carry_the_most_heat": [{"branch": 3, "at": "q = (1/5, 0, 0)", "equivalent_wavevectors": 2, "frequency_cm-1": 31, "speed_km_per_s": 4.8, "lifetime_ps": 44, "percent_of_heat": 4.3}, {"branch": 2, "at": "q = (1/5, 0, −1/11)", "equivalent_wavevectors": 2, "frequency_cm-1": 22, "speed_km_per_s": 4.3, "lifetime_ps": 39, "percent_of_heat": 3.3}, {"branch": 3, "at": "q = (0, 0, 1/11)", "equivalent_wavevectors": 2, "frequency_cm-1": 40, "speed_km_per_s": 6.2, "lifetime_ps": 16, "percent_of_heat": 2.8}, {"branch": 3, "at": "q = (1/5, 0, −1/11)", "equivalent_wavevectors": 2, "frequency_cm-1": 32, "speed_km_per_s": 4.3, "lifetime_ps": 28, "percent_of_heat": 2.3}, {"branch": 2, "at": "q = (1/5, 0, 0)", "equivalent_wavevectors": 2, "frequency_cm-1": 18, "speed_km_per_s": 3.7, "lifetime_ps": 37, "percent_of_heat": 2.2}, {"branch": 3, "at": "q = (0, 1/9, 0)", "equivalent_wavevectors": 2, "frequency_cm-1": 39, "speed_km_per_s": 5.5, "lifetime_ps": 11, "percent_of_heat": 1.8}, {"branch": 3, "at": "q = (1/5, 1/9, −1/11)", "equivalent_wavevectors": 4, "frequency_cm-1": 50, "speed_km_per_s": 5.4, "lifetime_ps": 7.4, "percent_of_heat": 1.7}, {"branch": 3, "at": "q = (0, 1/9, 1/11)", "equivalent_wavevectors": 4, "frequency_cm-1": 58, "speed_km_per_s": 5.9, "lifetime_ps": 5.2, "percent_of_heat": 1.5}], "heat_capacity_weighted_anharmonic_linewidth_percent_of_frequency": 4.9, "cubic_forces_at_classical_thermal_displacements_percent_of_harmonic": 22, "four_phonon_percent_of_heat_carrying_phonons_scattering": 20, "tunnelling_percent_of_conductivity": 14}, "structure": {"cell": {"a": 11.077, "b": 5.426, "c": 4.98, "beta": 109.61}, "sites": [["Sr", "4i", 0.2324, 0, 0.7151], ["Pt", "2a", 0, 0, 0], ["Sb", "2d", 0, 0.5, 0.5], ["O", "4i", 0.3261, 0, 0.2334], ["O", "8j", 0.073, 0.2468, 0.2952]], "relaxed_in": "r²SCAN", "starting_structure": "a calculated one from the Alexandria database"}, "ground_state": {"method": "r²SCAN", "program": "dft", "energy_above_hull_meV_per_atom": 64, "magnetic_order": "antiferromagnetic"}, "notes_on_the_results": {"notes": ["The direction of the lowest principal value lies 6° from a.", "The forces are those of the antiferromagnetic state that was calculated, at 0 K. Its spins then have less symmetry than the crystal, so the fit averages the force constants over their domains, and misses the harmonic forces by 0.4%. Heat that the spins carry is left out, and so is their scattering of phonons. That scattering would lower the lattice's part, above all where the spins are disordered. In our test at 300 K, MnF₂, MnO and MnTe, and NiO and Fe₂O₃ with a U, came out at 0.7 to 1.4 times their measured conductivities, but Cr₂O₃ at 3.4 times.", "The conductivity would be 25% higher without four-phonon scattering, and 1% lower in the relaxation-time approximation.", "Our own correction for the longest sound waves, which phono3py's mesh samples poorly, gives 11% of the conductivity.", "The grains' walls are taken to scatter every phonon. The conductivity in grains includes 0.40 W/(m K) of tunnelling, which was calculated again with the walls' scattering added to the modes' widths. The values by axis within one grain include tunnelling.", "Tunnelling isn't calculated again for the mean values without four-phonon scattering and with one isotope of each element, but is held at 0.40 W/(m K).", "By the fitted force constants, the lowest optical mode at Γ is 100 cm⁻¹, moving the atoms mostly along b, with 68% of its kinetic energy on Sr and 15% on Pt; and the lowest mode of the waves that double the cell, at the zone-boundary point q = (1, 0, 0), is 17 cm⁻¹, moving the atoms mostly along b, with 68% of its kinetic energy on Sr and 32% on O (28% on O2). Under 40 cm⁻¹ the fit can be off by tens of cm⁻¹, and can hide a weak instability. A mode can be low because its atoms are heavy, so these shares needn't show which atom is held most loosely. But a separate calculation by frozen waves gave 33 cm⁻¹ for the lowest mode of the waves that double the cell. So at least one of the two calculations is off there, and the conductivity may be too.", "At 600 K its phonons are strongly damped. Heat then also shifts their frequencies, which is left out, and can change the value by a third or more.", "A separate calculation of its harmonic spectrum, by frozen waves, found no imaginary mode at its own wavevectors.", "The remaining notes are on the crystal's structure and ground state.", "Without a U, the gap in r²SCAN of a compound with moments on an open d shell can be several times too narrow."]}, "run_times": {"this_property": ["Drawing of randomly displaced supercells: 2 s on 4 vCPUs (AMD EPYC).", "r²SCAN single point, 74 runs (spin-polarised): from 14 s (60 atoms, 2×2×2 k-mesh) to 94 s (100 atoms, 18 k-points) on 16 vCPUs, summing to 53 min.", "PBEsol+U single point, 4 runs (20 atoms, spin-polarised): from 12 s (3×3×3 k-mesh, light settings) to 22 s (36 k-points) on 4 vCPUs (AMD EPYC), summing to 70 s.", "PBEsol+U single point, 2 runs (20 atoms, spin-polarised): 18 s (144 k-points) and 23 s (192 k-points) on 16 vCPUs (AMD EPYC).", "PBEsol+U search for the lowest filling of the orbitals, 2 runs (20 atoms, 12 k-points, spin-polarised, light settings): 9 to 11 s each on 4 vCPUs (AMD EPYC).", "PBEsol+U relaxation (20 atoms, 72 k-points, spin-polarised, 7 steps): 25 s on 16 vCPUs (AMD EPYC).", "PBEsol+U single point with band energies, 3 runs (20 atoms, 144 k-points, spin-polarised): from 22 s (bands at 51 k-points) to 39 s (bands at 252 k-points) on 16 vCPUs (AMD EPYC), summing to 84 s.", "PBEsol+U DFPT permittivity and Born charges with their ground state (20 atoms, 144 k-points, further k-points of its own for the field's response, spin-polarised): 2.1 min on 16 vCPUs (AMD EPYC).", "phono3py and FourPhonon, phonon Boltzmann transport with three-phonon scattering and randomly sampled four-phonon processes, after a fit of force constants to given forces (10 atoms, 990 three-phonon q-points): 5.5 min on 16 vCPUs (AMD EPYC).", "Together these used 17 vCPU-hours."]}}